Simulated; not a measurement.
{"series": "interstitial O in a stack of amorphous Al₂O₃ on amorphous In₃GaZn₂O₈, by its depth at interface 1, amorphous In₃GaZn₂O₈ under amorphous Al₂O₃", "what_changes": "its depth, and with it the local bonds and strain, and the potential of any built-in field, which in a glass is an accident of this small cell", "about": "These values are gathered from the members' own records, and the series may have further members that aren't given here. A pair of members is compared in the methods that have both. The methods disagree on it if two put it in opposite orders, each by more than any stated margin, and it's otherwise too close to tell if one is within that margin. Signs are counted likewise. A percentage is null where the mean size is within the margin. Agreement between methods doesn't show that they're right.", "quantities": [{"quantity": "the formation energy of charge 0, in eV, with atoms exchanged with their elements", "methods_and_checks": ["Plane-wave PAW DFT, with waves that fade out about a cutoff of 510 eV and end at 561, the one k-point (¼, ¼, ¼) and 0.01 eV of Gaussian smearing. The meta-GGA r²SCAN and the screened hybrid HSE06 each relaxed all the atoms, at a fixed lattice. Each cell is a periodic stack of 200 to 350 atoms or so, and a charge's images are corrected for in a model of layered dielectrics. Each charge has the lowest form that a search found near that site with the charge kept at the defect. Where a level lies outside the stack's gap, one of its charges is only metastable, and may lie several eV over a form that gives its carrier to the bands. A layer's band edges are calculated apart, in the same functional on a k-mesh, and lined up by the potential at its inner atoms. They are the bulk material's, and lack a thin layer's confinement, though a monolayer's are those of the lone sheet. A crystal's have r²SCAN's shift from spin–orbit coupling, which nothing else has, and a glass's lie in the tails of its bands. Against 10 measured levels of dangling bonds at Si and SiC under SiO₂, HSE06 was 0.58 eV off on average (28% of the gap). That failed our check, as it did no better between like cases than predicting no change. On Si its +1/0 levels were on average 0.31 eV too low (28%), and its 0/−1 levels 0.13 eV too high (12%). Against 46 measured levels of main-group defects in bulk crystals, placed in the middle of such stacks' channels, HSE06 gave a value for 43, and was 0.13 eV off on average (7% of the gap). That missed our marks, but beat predicting no change between like cases. Against 24 measured levels of transition metals placed likewise, HSE06 was 0.18 eV off on average (13% of the gap). That passed our check. Against 9 measured levels in insulators, which are less surely assigned, HSE06 gave a value for 7, and was 0.54 eV off on average (8% of the insulator's calculated gap), mostly too low. That missed our marks, but beat predicting no change between like cases. Against 36 measured valence offsets at insulators, HSE06 was 0.73 eV off on average (36% of their size), mostly too low. That missed our marks, but beat predicting no change between like cases. HSE06's isotropic hyperfine couplings were a median of 22% from 9 measured ones. That missed our marks, but beat predicting no change between like cases."], "members": [{"member": "7.3 Å into the amorphous In₃GaZn₂O₈ from interface 2, amorphous In₃GaZn₂O₈ over amorphous Al₂O₃ (started beside O248)", "note": "In a cell of twice the area, charge +2 relaxed to other bonds, which is part of its change there.", "HISS": 0.47, "r²SCAN": 0.45}, {"member": "2.7 Å into the amorphous In₃GaZn₂O₈ from interface 1, amorphous In₃GaZn₂O₈ under amorphous Al₂O₃ (started beside O84)", "note": "In charge 0 the atoms ended in different forms in HSE06 and r²SCAN, so part of their difference is one of structure. In HSE06's charge 0 the added atom has displaced one of the stack's own, which leaves O112 as the interstitial. The place given is that one's, but the near atoms are centred on the added atom. In a cell of twice the area, charge 0 relaxed to other bonds, which is part of its change there."}, {"member": "2.4 Å into the amorphous In₃GaZn₂O₈ from interface 1, amorphous In₃GaZn₂O₈ under amorphous Al₂O₃ (started beside O253)", "note": "In HSE06's charge +1 and 0 the added atom has pushed one of the stack's own over 2 Å away. The place given is the added atom's, and the trap may lie several Å from it. In a cell of twice the area, charge +2 relaxed to other bonds, which is part of its change there. In HSE06's charge −2 the atoms that have moved or rebonded reach nearly or right across the cell, so that form may need its own periodic images. "}, {"member": "0.3 Å into the amorphous Al₂O₃ from interface 1, amorphous In₃GaZn₂O₈ under amorphous Al₂O₃ (started beside O134)", "note": "In HSE06's charge −1 the added atom has displaced one of the stack's own, which leaves O134 as the interstitial. In HSE06's charge 0 the added atom has pushed one of the stack's own over 2 Å away. The place given is the added atom's, and the trap may lie several Å from it.", "HSE06": 1.12, "HISS": 0.99}, {"member": "1.3 Å into the amorphous Al₂O₃ from interface 1, amorphous In₃GaZn₂O₈ under amorphous Al₂O₃ (started beside O113)", "note": "In HSE06 these atoms have left their sites in the clean stack, by up to 1.8 Å: in charge +2, Al169 and O254; in charge +1 and 0, Al169. The energies and levels of such a charge include that rearrangement. In charge +1 and 0 the atoms ended in different forms in HSE06 and r²SCAN, so part of their difference is one of structure. In HSE06's charge 0 the stack has rebonded well beyond the defect, and an atom over 5 Å away has moved by over 1 Å. Its energy and levels include that rearrangement. In HSE06's charge −1 and −2 the added atom has displaced one of the stack's own, which leaves O113 as the interstitial. In HSE06's charge +2 and 0 the atoms that have moved or rebonded reach nearly or right across the cell, so that form may need its own periodic images. "}, {"member": "2.3 Å into the amorphous Al₂O₃ from interface 1, amorphous In₃GaZn₂O₈ under amorphous Al₂O₃ (started beside O83)", "note": "In charge 0 and −1 the atoms ended in different forms in HSE06 and r²SCAN, so part of their difference is one of structure. In HSE06's charge 0 the added atom has displaced one of the stack's own, which leaves O133 as the interstitial. The place given is that one's, but the near atoms are centred on the added atom. In a cell of twice the area, charge +2 relaxed to other bonds, which is part of its change there."}, {"member": "3.6 Å into the amorphous Al₂O₃ from interface 1, amorphous In₃GaZn₂O₈ under amorphous Al₂O₃ (started beside O115)", "note": "In charge 0 the atoms ended in different forms in HSE06 and r²SCAN, so part of their difference is one of structure. A cell of twice the area moves HSE06's energy of charge −1 by -0.16 eV, so the values aren't converged to better than that."}, {"member": "5.6 Å into the amorphous Al₂O₃ from interface 1, amorphous In₃GaZn₂O₈ under amorphous Al₂O₃ (started beside O79)", "note": "In HSE06's charge −1 the added atom has displaced one of the stack's own, which leaves O220 as the interstitial. ", "HSE06": 1.06, "r²SCAN": 0.96}]}, {"quantity": "the level +1/0, in eV over the valence edge of amorphous In₃GaZn₂O₈", "methods_and_checks": ["Plane-wave PAW DFT, with waves that fade out about a cutoff of 510 eV and end at 561, the one k-point (¼, ¼, ¼) and 0.01 eV of Gaussian smearing. The meta-GGA r²SCAN and the screened hybrid HSE06 each relaxed all the atoms, at a fixed lattice. Each cell is a periodic stack of 200 to 350 atoms or so, and a charge's images are corrected for in a model of layered dielectrics. Each charge has the lowest form that a search found near that site with the charge kept at the defect. Where a level lies outside the stack's gap, one of its charges is only metastable, and may lie several eV over a form that gives its carrier to the bands. A layer's band edges are calculated apart, in the same functional on a k-mesh, and lined up by the potential at its inner atoms. They are the bulk material's, and lack a thin layer's confinement, though a monolayer's are those of the lone sheet. A crystal's have r²SCAN's shift from spin–orbit coupling, which nothing else has, and a glass's lie in the tails of its bands. Against 10 measured levels of dangling bonds at Si and SiC under SiO₂, HSE06 was 0.58 eV off on average (28% of the gap). That failed our check, as it did no better between like cases than predicting no change. On Si its +1/0 levels were on average 0.31 eV too low (28%), and its 0/−1 levels 0.13 eV too high (12%). Against 46 measured levels of main-group defects in bulk crystals, placed in the middle of such stacks' channels, HSE06 gave a value for 43, and was 0.13 eV off on average (7% of the gap). That missed our marks, but beat predicting no change between like cases. Against 24 measured levels of transition metals placed likewise, HSE06 was 0.18 eV off on average (13% of the gap). That passed our check. Against 9 measured levels in insulators, which are less surely assigned, HSE06 gave a value for 7, and was 0.54 eV off on average (8% of the insulator's calculated gap), mostly too low. That missed our marks, but beat predicting no change between like cases. Against 36 measured valence offsets at insulators, HSE06 was 0.73 eV off on average (36% of their size), mostly too low. That missed our marks, but beat predicting no change between like cases. HSE06's isotropic hyperfine couplings were a median of 22% from 9 measured ones. That missed our marks, but beat predicting no change between like cases."], "members": [{"member": "in charge +1, 7.3 Å into the amorphous In₃GaZn₂O₈ from interface 2, amorphous In₃GaZn₂O₈ over amorphous Al₂O₃; in charge 0, 7.3 Å into the amorphous In₃GaZn₂O₈ from interface 2, amorphous In₃GaZn₂O₈ over amorphous Al₂O₃ (started beside O248)", "note": "In HSE06 these two charges are never the lowest together. In a cell of twice the area, charge +2 relaxed to other bonds, which is part of its change there.", "HSE06": 1.04, "TASK": 0.03, "r²SCAN": 0.29}, {"member": "in charge +1, 2.4 Å into the amorphous In₃GaZn₂O₈ from interface 1, amorphous In₃GaZn₂O₈ under amorphous Al₂O₃; in charge 0, 2.4 Å into the amorphous In₃GaZn₂O₈ from interface 1, amorphous In₃GaZn₂O₈ under amorphous Al₂O₃ (started beside O253)", "note": "In HSE06's charge +1 and 0 the added atom has pushed one of the stack's own over 2 Å away. The place given is the added atom's, and the trap may lie several Å from it. In a cell of twice the area, charge +2 relaxed to other bonds, which is part of its change there. In HSE06's charge −2 the atoms that have moved or rebonded reach nearly or right across the cell, so that form may need its own periodic images. ", "HISS": 1.53, "TASK": 0.15, "r²SCAN": 0.23}, {"member": "in charge +1, 1.1 Å into the amorphous In₃GaZn₂O₈ from interface 1, amorphous In₃GaZn₂O₈ under amorphous Al₂O₃; in charge 0, 2.7 Å into the amorphous In₃GaZn₂O₈ from interface 1, amorphous In₃GaZn₂O₈ under amorphous Al₂O₃ (started beside O84)", "note": "In charge 0 the atoms ended in different forms in HSE06 and r²SCAN, so part of their difference is one of structure. In HSE06's charge 0 the added atom has displaced one of the stack's own, which leaves O112 as the interstitial. The place given is that one's, but the near atoms are centred on the added atom. In a cell of twice the area, charge 0 relaxed to other bonds, which is part of its change there.", "HISS": 1.85, "TASK": 0.28, "r²SCAN": 0.5}, {"member": "in charge +1, 0.8 Å into the amorphous In₃GaZn₂O₈ from interface 1, amorphous In₃GaZn₂O₈ under amorphous Al₂O₃; in charge 0, 2.3 Å into the amorphous Al₂O₃ from interface 1, amorphous In₃GaZn₂O₈ under amorphous Al₂O₃ (started beside O83)", "note": "In charge 0 and −1 the atoms ended in different forms in HSE06 and r²SCAN, so part of their difference is one of structure. In HSE06's charge 0 the added atom has displaced one of the stack's own, which leaves O133 as the interstitial. The place given is that one's, but the near atoms are centred on the added atom. In a cell of twice the area, charge +2 relaxed to other bonds, which is part of its change there.", "HSE06": 1.07, "HISS": 1.53, "TASK": 0.11, "r²SCAN": 0.15}, {"member": "in charge +1, 1.2 Å into the amorphous Al₂O₃ from interface 1, amorphous In₃GaZn₂O₈ under amorphous Al₂O₃; in charge 0, 1.3 Å into the amorphous Al₂O₃ from interface 1, amorphous In₃GaZn₂O₈ under amorphous Al₂O₃ (started beside O113)", "note": "In HSE06 these atoms have left their sites in the clean stack, by up to 1.8 Å: in charge +2, Al169 and O254; in charge +1 and 0, Al169. The energies and levels of such a charge include that rearrangement. In charge +1 and 0 the atoms ended in different forms in HSE06 and r²SCAN, so part of their difference is one of structure. In HSE06's charge 0 the stack has rebonded well beyond the defect, and an atom over 5 Å away has moved by over 1 Å. Its energy and levels include that rearrangement. In HSE06's charge −1 and −2 the added atom has displaced one of the stack's own, which leaves O113 as the interstitial. In HSE06's charge +2 and 0 the atoms that have moved or rebonded reach nearly or right across the cell, so that form may need its own periodic images. "}, {"member": "in charge +1, 2.1 Å into the amorphous Al₂O₃ from interface 1, amorphous In₃GaZn₂O₈ under amorphous Al₂O₃; in charge 0, 3.6 Å into the amorphous Al₂O₃ from interface 1, amorphous In₃GaZn₂O₈ under amorphous Al₂O₃ (started beside O115)", "note": "In charge 0 the atoms ended in different forms in HSE06 and r²SCAN, so part of their difference is one of structure. A cell of twice the area moves HSE06's energy of charge −1 by -0.16 eV, so the values aren't converged to better than that.", "r²SCAN": -0.05}]}, {"quantity": "the formation energy of charge +1, in eV, with atoms exchanged with their elements and the Fermi level at the valence edge of amorphous In₃GaZn₂O₈", "methods_and_checks": ["Plane-wave PAW DFT, with waves that fade out about a cutoff of 510 eV and end at 561, the one k-point (¼, ¼, ¼) and 0.01 eV of Gaussian smearing. The meta-GGA r²SCAN and the screened hybrid HSE06 each relaxed all the atoms, at a fixed lattice. Each cell is a periodic stack of 200 to 350 atoms or so, and a charge's images are corrected for in a model of layered dielectrics. Each charge has the lowest form that a search found near that site with the charge kept at the defect. Where a level lies outside the stack's gap, one of its charges is only metastable, and may lie several eV over a form that gives its carrier to the bands. A layer's band edges are calculated apart, in the same functional on a k-mesh, and lined up by the potential at its inner atoms. They are the bulk material's, and lack a thin layer's confinement, though a monolayer's are those of the lone sheet. A crystal's have r²SCAN's shift from spin–orbit coupling, which nothing else has, and a glass's lie in the tails of its bands. Against 10 measured levels of dangling bonds at Si and SiC under SiO₂, HSE06 was 0.58 eV off on average (28% of the gap). That failed our check, as it did no better between like cases than predicting no change. On Si its +1/0 levels were on average 0.31 eV too low (28%), and its 0/−1 levels 0.13 eV too high (12%). Against 46 measured levels of main-group defects in bulk crystals, placed in the middle of such stacks' channels, HSE06 gave a value for 43, and was 0.13 eV off on average (7% of the gap). That missed our marks, but beat predicting no change between like cases. Against 24 measured levels of transition metals placed likewise, HSE06 was 0.18 eV off on average (13% of the gap). That passed our check. Against 9 measured levels in insulators, which are less surely assigned, HSE06 gave a value for 7, and was 0.54 eV off on average (8% of the insulator's calculated gap), mostly too low. That missed our marks, but beat predicting no change between like cases. Against 36 measured valence offsets at insulators, HSE06 was 0.73 eV off on average (36% of their size), mostly too low. That missed our marks, but beat predicting no change between like cases. HSE06's isotropic hyperfine couplings were a median of 22% from 9 measured ones. That missed our marks, but beat predicting no change between like cases."], "members": [{"member": "7.3 Å into the amorphous In₃GaZn₂O₈ from interface 2, amorphous In₃GaZn₂O₈ over amorphous Al₂O₃ (started beside O248)", "note": "In a cell of twice the area, charge +2 relaxed to other bonds, which is part of its change there.", "HSE06": -0.45, "r²SCAN": 0.16}, {"member": "2.4 Å into the amorphous In₃GaZn₂O₈ from interface 1, amorphous In₃GaZn₂O₈ under amorphous Al₂O₃ (started beside O253)", "note": "In HSE06's charge +1 and 0 the added atom has pushed one of the stack's own over 2 Å away. The place given is the added atom's, and the trap may lie several Å from it. In a cell of twice the area, charge +2 relaxed to other bonds, which is part of its change there. In HSE06's charge −2 the atoms that have moved or rebonded reach nearly or right across the cell, so that form may need its own periodic images. ", "HSE06": 0.17, "r²SCAN": 0.98}, {"member": "1.1 Å into the amorphous In₃GaZn₂O₈ from interface 1, amorphous In₃GaZn₂O₈ under amorphous Al₂O₃ (started beside O84)", "note": "In charge 0 the atoms ended in different forms in HSE06 and r²SCAN, so part of their difference is one of structure. In HSE06's charge 0 the added atom has displaced one of the stack's own, which leaves O112 as the interstitial. The place given is that one's, but the near atoms are centred on the added atom. In a cell of twice the area, charge 0 relaxed to other bonds, which is part of its change there.", "HISS": -1.0}, {"member": "0.8 Å into the amorphous In₃GaZn₂O₈ from interface 1, amorphous In₃GaZn₂O₈ under amorphous Al₂O₃ (started beside O83)", "note": "In charge 0 and −1 the atoms ended in different forms in HSE06 and r²SCAN, so part of their difference is one of structure. In HSE06's charge 0 the added atom has displaced one of the stack's own, which leaves O133 as the interstitial. The place given is that one's, but the near atoms are centred on the added atom. In a cell of twice the area, charge +2 relaxed to other bonds, which is part of its change there."}, {"member": "1.2 Å into the amorphous Al₂O₃ from interface 1, amorphous In₃GaZn₂O₈ under amorphous Al₂O₃ (started beside O113)", "note": "In HSE06 these atoms have left their sites in the clean stack, by up to 1.8 Å: in charge +2, Al169 and O254; in charge +1 and 0, Al169. The energies and levels of such a charge include that rearrangement. In charge +1 and 0 the atoms ended in different forms in HSE06 and r²SCAN, so part of their difference is one of structure. In HSE06's charge 0 the stack has rebonded well beyond the defect, and an atom over 5 Å away has moved by over 1 Å. Its energy and levels include that rearrangement. In HSE06's charge −1 and −2 the added atom has displaced one of the stack's own, which leaves O113 as the interstitial. In HSE06's charge +2 and 0 the atoms that have moved or rebonded reach nearly or right across the cell, so that form may need its own periodic images. ", "HSE06": 0.15, "r²SCAN": 1.01}, {"member": "2.1 Å into the amorphous Al₂O₃ from interface 1, amorphous In₃GaZn₂O₈ under amorphous Al₂O₃ (started beside O115)", "note": "In charge 0 the atoms ended in different forms in HSE06 and r²SCAN, so part of their difference is one of structure. A cell of twice the area moves HSE06's energy of charge −1 by -0.16 eV, so the values aren't converged to better than that.", "HISS": 0.02}]}, {"quantity": "the level +2/+1, in eV over the valence edge of amorphous In₃GaZn₂O₈", "methods_and_checks": ["Plane-wave PAW DFT, with waves that fade out about a cutoff of 510 eV and end at 561, the one k-point (¼, ¼, ¼) and 0.01 eV of Gaussian smearing. The meta-GGA r²SCAN and the screened hybrid HSE06 each relaxed all the atoms, at a fixed lattice. Each cell is a periodic stack of 200 to 350 atoms or so, and a charge's images are corrected for in a model of layered dielectrics. Each charge has the lowest form that a search found near that site with the charge kept at the defect. Where a level lies outside the stack's gap, one of its charges is only metastable, and may lie several eV over a form that gives its carrier to the bands. A layer's band edges are calculated apart, in the same functional on a k-mesh, and lined up by the potential at its inner atoms. They are the bulk material's, and lack a thin layer's confinement, though a monolayer's are those of the lone sheet. A crystal's have r²SCAN's shift from spin–orbit coupling, which nothing else has, and a glass's lie in the tails of its bands. Against 10 measured levels of dangling bonds at Si and SiC under SiO₂, HSE06 was 0.58 eV off on average (28% of the gap). That failed our check, as it did no better between like cases than predicting no change. On Si its +1/0 levels were on average 0.31 eV too low (28%), and its 0/−1 levels 0.13 eV too high (12%). Against 46 measured levels of main-group defects in bulk crystals, placed in the middle of such stacks' channels, HSE06 gave a value for 43, and was 0.13 eV off on average (7% of the gap). That missed our marks, but beat predicting no change between like cases. Against 24 measured levels of transition metals placed likewise, HSE06 was 0.18 eV off on average (13% of the gap). That passed our check. Against 9 measured levels in insulators, which are less surely assigned, HSE06 gave a value for 7, and was 0.54 eV off on average (8% of the insulator's calculated gap), mostly too low. That missed our marks, but beat predicting no change between like cases. Against 36 measured valence offsets at insulators, HSE06 was 0.73 eV off on average (36% of their size), mostly too low. That missed our marks, but beat predicting no change between like cases. HSE06's isotropic hyperfine couplings were a median of 22% from 9 measured ones. That missed our marks, but beat predicting no change between like cases."], "members": [{"member": "in charge +2, 7.3 Å into the amorphous In₃GaZn₂O₈ from interface 1, amorphous In₃GaZn₂O₈ under amorphous Al₂O₃; in charge +1, 7.3 Å into the amorphous In₃GaZn₂O₈ from interface 2, amorphous In₃GaZn₂O₈ over amorphous Al₂O₃ (started beside O248)", "note": "In HSE06 these two charges are never the lowest together. In a cell of twice the area, charge +2 relaxed to other bonds, which is part of its change there.", "HISS": 1.44, "r²SCAN": -0.05}, {"member": "in charge +2, 0.8 Å into the amorphous In₃GaZn₂O₈ from interface 1, amorphous In₃GaZn₂O₈ under amorphous Al₂O₃; in charge +1, 2.4 Å into the amorphous In₃GaZn₂O₈ from interface 1, amorphous In₃GaZn₂O₈ under amorphous Al₂O₃ (started beside O253)", "note": "In HSE06's charge +1 and 0 the added atom has pushed one of the stack's own over 2 Å away. The place given is the added atom's, and the trap may lie several Å from it. In a cell of twice the area, charge +2 relaxed to other bonds, which is part of its change there. In HSE06's charge −2 the atoms that have moved or rebonded reach nearly or right across the cell, so that form may need its own periodic images. ", "HISS": 0.37, "TASK": -0.77}, {"member": "in charge +2, 0.8 Å into the amorphous In₃GaZn₂O₈ from interface 1, amorphous In₃GaZn₂O₈ under amorphous Al₂O₃; in charge +1, 0.8 Å into the amorphous In₃GaZn₂O₈ from interface 1, amorphous In₃GaZn₂O₈ under amorphous Al₂O₃ (started beside O83)", "note": "In charge 0 and −1 the atoms ended in different forms in HSE06 and r²SCAN, so part of their difference is one of structure. In HSE06's charge 0 the added atom has displaced one of the stack's own, which leaves O133 as the interstitial. The place given is that one's, but the near atoms are centred on the added atom. In a cell of twice the area, charge +2 relaxed to other bonds, which is part of its change there.", "HSE06": 0.5}, {"member": "in charge +2, 0.3 Å into the amorphous Al₂O₃ from interface 1, amorphous In₃GaZn₂O₈ under amorphous Al₂O₃; in charge +1, 1.2 Å into the amorphous Al₂O₃ from interface 1, amorphous In₃GaZn₂O₈ under amorphous Al₂O₃ (started beside O113)", "note": "In HSE06 these atoms have left their sites in the clean stack, by up to 1.8 Å: in charge +2, Al169 and O254; in charge +1 and 0, Al169. The energies and levels of such a charge include that rearrangement. In charge +1 and 0 the atoms ended in different forms in HSE06 and r²SCAN, so part of their difference is one of structure. In HSE06's charge 0 the stack has rebonded well beyond the defect, and an atom over 5 Å away has moved by over 1 Å. Its energy and levels include that rearrangement. In HSE06's charge −1 and −2 the added atom has displaced one of the stack's own, which leaves O113 as the interstitial. In HSE06's charge +2 and 0 the atoms that have moved or rebonded reach nearly or right across the cell, so that form may need its own periodic images. ", "HSE06": -0.01, "HISS": 0.27, "TASK": -1.12}]}, {"quantity": "the formation energy of charge +2, in eV, with atoms exchanged with their elements and the Fermi level at the valence edge of amorphous In₃GaZn₂O₈", "methods_and_checks": ["Plane-wave PAW DFT, with waves that fade out about a cutoff of 510 eV and end at 561, the one k-point (¼, ¼, ¼) and 0.01 eV of Gaussian smearing. The meta-GGA r²SCAN and the screened hybrid HSE06 each relaxed all the atoms, at a fixed lattice. Each cell is a periodic stack of 200 to 350 atoms or so, and a charge's images are corrected for in a model of layered dielectrics. Each charge has the lowest form that a search found near that site with the charge kept at the defect. Where a level lies outside the stack's gap, one of its charges is only metastable, and may lie several eV over a form that gives its carrier to the bands. A layer's band edges are calculated apart, in the same functional on a k-mesh, and lined up by the potential at its inner atoms. They are the bulk material's, and lack a thin layer's confinement, though a monolayer's are those of the lone sheet. A crystal's have r²SCAN's shift from spin–orbit coupling, which nothing else has, and a glass's lie in the tails of its bands. Against 10 measured levels of dangling bonds at Si and SiC under SiO₂, HSE06 was 0.58 eV off on average (28% of the gap). That failed our check, as it did no better between like cases than predicting no change. On Si its +1/0 levels were on average 0.31 eV too low (28%), and its 0/−1 levels 0.13 eV too high (12%). Against 46 measured levels of main-group defects in bulk crystals, placed in the middle of such stacks' channels, HSE06 gave a value for 43, and was 0.13 eV off on average (7% of the gap). That missed our marks, but beat predicting no change between like cases. Against 24 measured levels of transition metals placed likewise, HSE06 was 0.18 eV off on average (13% of the gap). That passed our check. Against 9 measured levels in insulators, which are less surely assigned, HSE06 gave a value for 7, and was 0.54 eV off on average (8% of the insulator's calculated gap), mostly too low. That missed our marks, but beat predicting no change between like cases. Against 36 measured valence offsets at insulators, HSE06 was 0.73 eV off on average (36% of their size), mostly too low. That missed our marks, but beat predicting no change between like cases. HSE06's isotropic hyperfine couplings were a median of 22% from 9 measured ones. That missed our marks, but beat predicting no change between like cases."], "members": [{"member": "7.3 Å into the amorphous In₃GaZn₂O₈ from interface 1, amorphous In₃GaZn₂O₈ under amorphous Al₂O₃ (started beside O248)", "note": "In a cell of twice the area, charge +2 relaxed to other bonds, which is part of its change there.", "HSE06": -1.54, "HISS": -2.52}, {"member": "0.8 Å into the amorphous In₃GaZn₂O₈ from interface 1, amorphous In₃GaZn₂O₈ under amorphous Al₂O₃ (started beside O253)", "note": "In HSE06's charge +1 and 0 the added atom has pushed one of the stack's own over 2 Å away. The place given is the added atom's, and the trap may lie several Å from it. In a cell of twice the area, charge +2 relaxed to other bonds, which is part of its change there. In HSE06's charge −2 the atoms that have moved or rebonded reach nearly or right across the cell, so that form may need its own periodic images. ", "HSE06": -0.03, "HISS": -0.81, "r²SCAN": 1.61}, {"member": "0.8 Å into the amorphous In₃GaZn₂O₈ from interface 1, amorphous In₃GaZn₂O₈ under amorphous Al₂O₃ (started beside O83)", "note": "In charge 0 and −1 the atoms ended in different forms in HSE06 and r²SCAN, so part of their difference is one of structure. In HSE06's charge 0 the added atom has displaced one of the stack's own, which leaves O133 as the interstitial. The place given is that one's, but the near atoms are centred on the added atom. In a cell of twice the area, charge +2 relaxed to other bonds, which is part of its change there.", "HSE06": -0.07, "r²SCAN": 1.58}, {"member": "0.3 Å into the amorphous Al₂O₃ from interface 1, amorphous In₃GaZn₂O₈ under amorphous Al₂O₃ (started beside O113)", "note": "In HSE06 these atoms have left their sites in the clean stack, by up to 1.8 Å: in charge +2, Al169 and O254; in charge +1 and 0, Al169. The energies and levels of such a charge include that rearrangement. In charge +1 and 0 the atoms ended in different forms in HSE06 and r²SCAN, so part of their difference is one of structure. In HSE06's charge 0 the stack has rebonded well beyond the defect, and an atom over 5 Å away has moved by over 1 Å. Its energy and levels include that rearrangement. In HSE06's charge −1 and −2 the added atom has displaced one of the stack's own, which leaves O113 as the interstitial. In HSE06's charge +2 and 0 the atoms that have moved or rebonded reach nearly or right across the cell, so that form may need its own periodic images. ", "HSE06": 0.16, "HISS": -0.71}]}, {"quantity": "the level 0/−1, in eV over the valence edge of amorphous In₃GaZn₂O₈", "methods_and_checks": ["Plane-wave PAW DFT, with waves that fade out about a cutoff of 510 eV and end at 561, the one k-point (¼, ¼, ¼) and 0.01 eV of Gaussian smearing. The meta-GGA r²SCAN and the screened hybrid HSE06 each relaxed all the atoms, at a fixed lattice. Each cell is a periodic stack of 200 to 350 atoms or so, and a charge's images are corrected for in a model of layered dielectrics. Each charge has the lowest form that a search found near that site with the charge kept at the defect. Where a level lies outside the stack's gap, one of its charges is only metastable, and may lie several eV over a form that gives its carrier to the bands. A layer's band edges are calculated apart, in the same functional on a k-mesh, and lined up by the potential at its inner atoms. They are the bulk material's, and lack a thin layer's confinement, though a monolayer's are those of the lone sheet. A crystal's have r²SCAN's shift from spin–orbit coupling, which nothing else has, and a glass's lie in the tails of its bands. Against 10 measured levels of dangling bonds at Si and SiC under SiO₂, HSE06 was 0.58 eV off on average (28% of the gap). That failed our check, as it did no better between like cases than predicting no change. On Si its +1/0 levels were on average 0.31 eV too low (28%), and its 0/−1 levels 0.13 eV too high (12%). Against 46 measured levels of main-group defects in bulk crystals, placed in the middle of such stacks' channels, HSE06 gave a value for 43, and was 0.13 eV off on average (7% of the gap). That missed our marks, but beat predicting no change between like cases. Against 24 measured levels of transition metals placed likewise, HSE06 was 0.18 eV off on average (13% of the gap). That passed our check. Against 9 measured levels in insulators, which are less surely assigned, HSE06 gave a value for 7, and was 0.54 eV off on average (8% of the insulator's calculated gap), mostly too low. That missed our marks, but beat predicting no change between like cases. Against 36 measured valence offsets at insulators, HSE06 was 0.73 eV off on average (36% of their size), mostly too low. That missed our marks, but beat predicting no change between like cases. HSE06's isotropic hyperfine couplings were a median of 22% from 9 measured ones. That missed our marks, but beat predicting no change between like cases."], "members": [{"member": "in charge 0, 7.3 Å into the amorphous In₃GaZn₂O₈ from interface 2, amorphous In₃GaZn₂O₈ over amorphous Al₂O₃; in charge −1, 6.4 Å into the amorphous In₃GaZn₂O₈ from interface 1, amorphous In₃GaZn₂O₈ under amorphous Al₂O₃ (started beside O248)", "note": "In HSE06 these two charges are never the lowest together. In a cell of twice the area, charge +2 relaxed to other bonds, which is part of its change there.", "HISS": 2.57, "TASK": 0.74}, {"member": "in charge 0, 2.7 Å into the amorphous In₃GaZn₂O₈ from interface 1, amorphous In₃GaZn₂O₈ under amorphous Al₂O₃; in charge −1, 3.0 Å into the amorphous In₃GaZn₂O₈ from interface 1, amorphous In₃GaZn₂O₈ under amorphous Al₂O₃ (started beside O84)", "note": "In HSE06 these two charges are never the lowest together. In charge 0 the atoms ended in different forms in HSE06 and r²SCAN, so part of their difference is one of structure. In HSE06's charge 0 the added atom has displaced one of the stack's own, which leaves O112 as the interstitial. The place given is that one's, but the near atoms are centred on the added atom. In a cell of twice the area, charge 0 relaxed to other bonds, which is part of its change there.", "r²SCAN": 1.07}, {"member": "in charge 0, 2.4 Å into the amorphous In₃GaZn₂O₈ from interface 1, amorphous In₃GaZn₂O₈ under amorphous Al₂O₃; in charge −1, 0.0 Å into the amorphous Al₂O₃ from interface 1, amorphous In₃GaZn₂O₈ under amorphous Al₂O₃ (started beside O253)", "note": "In HSE06 these two charges are never the lowest together. In HSE06's charge +1 and 0 the added atom has pushed one of the stack's own over 2 Å away. The place given is the added atom's, and the trap may lie several Å from it. In a cell of twice the area, charge +2 relaxed to other bonds, which is part of its change there. In HSE06's charge −2 the atoms that have moved or rebonded reach nearly or right across the cell, so that form may need its own periodic images. ", "HSE06": 2.27, "HISS": 2.96, "TASK": 0.57, "r²SCAN": 0.94}, {"member": "in charge 0, 0.3 Å into the amorphous Al₂O₃ from interface 1, amorphous In₃GaZn₂O₈ under amorphous Al₂O₃; in charge −1, 1.7 Å into the amorphous In₃GaZn₂O₈ from interface 1, amorphous In₃GaZn₂O₈ under amorphous Al₂O₃ (started beside O134)", "note": "In HSE06 these two charges are never the lowest together. In HSE06's charge −1 the added atom has displaced one of the stack's own, which leaves O134 as the interstitial. In HSE06's charge 0 the added atom has pushed one of the stack's own over 2 Å away. The place given is the added atom's, and the trap may lie several Å from it.", "HSE06": 2.36, "HISS": 3.06, "r²SCAN": 1.18}, {"member": "in charge 0, 1.3 Å into the amorphous Al₂O₃ from interface 1, amorphous In₃GaZn₂O₈ under amorphous Al₂O₃; in charge −1, 0.2 Å into the amorphous Al₂O₃ from interface 1, amorphous In₃GaZn₂O₈ under amorphous Al₂O₃ (started beside O113)", "note": "In HSE06 these two charges are never the lowest together. In HSE06 these atoms have left their sites in the clean stack, by up to 1.8 Å: in charge +2, Al169 and O254; in charge +1 and 0, Al169. The energies and levels of such a charge include that rearrangement. In charge +1 and 0 the atoms ended in different forms in HSE06 and r²SCAN, so part of their difference is one of structure. In HSE06's charge 0 the stack has rebonded well beyond the defect, and an atom over 5 Å away has moved by over 1 Å. Its energy and levels include that rearrangement. In HSE06's charge −1 and −2 the added atom has displaced one of the stack's own, which leaves O113 as the interstitial. In HSE06's charge +2 and 0 the atoms that have moved or rebonded reach nearly or right across the cell, so that form may need its own periodic images. ", "TASK": 0.5}, {"member": "in charge 0, 2.3 Å into the amorphous Al₂O₃ from interface 1, amorphous In₃GaZn₂O₈ under amorphous Al₂O₃; in charge −1, 0.4 Å into the amorphous In₃GaZn₂O₈ from interface 1, amorphous In₃GaZn₂O₈ under amorphous Al₂O₃ (started beside O83)", "note": "In HSE06 these two charges are never the lowest together. In charge 0 and −1 the atoms ended in different forms in HSE06 and r²SCAN, so part of their difference is one of structure. In HSE06's charge 0 the added atom has displaced one of the stack's own, which leaves O133 as the interstitial. The place given is that one's, but the near atoms are centred on the added atom. In a cell of twice the area, charge +2 relaxed to other bonds, which is part of its change there."}, {"member": "in charge 0, 3.6 Å into the amorphous Al₂O₃ from interface 1, amorphous In₃GaZn₂O₈ under amorphous Al₂O₃; in charge −1, 3.0 Å into the amorphous Al₂O₃ from interface 1, amorphous In₃GaZn₂O₈ under amorphous Al₂O₃ (started beside O115)", "note": "In HSE06 these two charges are never the lowest together. In charge 0 the atoms ended in different forms in HSE06 and r²SCAN, so part of their difference is one of structure. A cell of twice the area moves HSE06's energy of charge −1 by -0.16 eV, so the values aren't converged to better than that.", "HSE06": 1.91, "r²SCAN": 0.75}, {"member": "in charge 0, 5.6 Å into the amorphous Al₂O₃ from interface 1, amorphous In₃GaZn₂O₈ under amorphous Al₂O₃; in charge −1, 3.0 Å into the amorphous Al₂O₃ from interface 1, amorphous In₃GaZn₂O₈ under amorphous Al₂O₃ (started beside O79)", "note": "In HSE06 these two charges are never the lowest together. In HSE06's charge −1 the added atom has displaced one of the stack's own, which leaves O220 as the interstitial. ", "HSE06": 2.18, "HISS": 2.82, "TASK": 0.86, "r²SCAN": 0.98}]}, {"quantity": "the level 0/−2, in eV over the valence edge of amorphous In₃GaZn₂O₈", "methods_and_checks": ["Plane-wave PAW DFT, with waves that fade out about a cutoff of 510 eV and end at 561, the one k-point (¼, ¼, ¼) and 0.01 eV of Gaussian smearing. The meta-GGA r²SCAN and the screened hybrid HSE06 each relaxed all the atoms, at a fixed lattice. Each cell is a periodic stack of 200 to 350 atoms or so, and a charge's images are corrected for in a model of layered dielectrics. Each charge has the lowest form that a search found near that site with the charge kept at the defect. Where a level lies outside the stack's gap, one of its charges is only metastable, and may lie several eV over a form that gives its carrier to the bands. A layer's band edges are calculated apart, in the same functional on a k-mesh, and lined up by the potential at its inner atoms. They are the bulk material's, and lack a thin layer's confinement, though a monolayer's are those of the lone sheet. A crystal's have r²SCAN's shift from spin–orbit coupling, which nothing else has, and a glass's lie in the tails of its bands. Against 10 measured levels of dangling bonds at Si and SiC under SiO₂, HSE06 was 0.58 eV off on average (28% of the gap). That failed our check, as it did no better between like cases than predicting no change. On Si its +1/0 levels were on average 0.31 eV too low (28%), and its 0/−1 levels 0.13 eV too high (12%). Against 46 measured levels of main-group defects in bulk crystals, placed in the middle of such stacks' channels, HSE06 gave a value for 43, and was 0.13 eV off on average (7% of the gap). That missed our marks, but beat predicting no change between like cases. Against 24 measured levels of transition metals placed likewise, HSE06 was 0.18 eV off on average (13% of the gap). That passed our check. Against 9 measured levels in insulators, which are less surely assigned, HSE06 gave a value for 7, and was 0.54 eV off on average (8% of the insulator's calculated gap), mostly too low. That missed our marks, but beat predicting no change between like cases. Against 36 measured valence offsets at insulators, HSE06 was 0.73 eV off on average (36% of their size), mostly too low. That missed our marks, but beat predicting no change between like cases. HSE06's isotropic hyperfine couplings were a median of 22% from 9 measured ones. That missed our marks, but beat predicting no change between like cases."], "members": [{"member": "in charge 0, 7.3 Å into the amorphous In₃GaZn₂O₈ from interface 2, amorphous In₃GaZn₂O₈ over amorphous Al₂O₃; in charge −2, 6.4 Å into the amorphous In₃GaZn₂O₈ from interface 1, amorphous In₃GaZn₂O₈ under amorphous Al₂O₃ (started beside O248)", "note": "In a cell of twice the area, charge +2 relaxed to other bonds, which is part of its change there.", "HISS": 2.28, "r²SCAN": 0.75}, {"member": "in charge 0, 2.7 Å into the amorphous In₃GaZn₂O₈ from interface 1, amorphous In₃GaZn₂O₈ under amorphous Al₂O₃; in charge −2, 2.8 Å into the amorphous In₃GaZn₂O₈ from interface 1, amorphous In₃GaZn₂O₈ under amorphous Al₂O₃ (started beside O84)", "note": "In charge 0 the atoms ended in different forms in HSE06 and r²SCAN, so part of their difference is one of structure. In HSE06's charge 0 the added atom has displaced one of the stack's own, which leaves O112 as the interstitial. The place given is that one's, but the near atoms are centred on the added atom. In a cell of twice the area, charge 0 relaxed to other bonds, which is part of its change there.", "HSE06": 1.82, "TASK": 0.5}, {"member": "in charge 0, 2.4 Å into the amorphous In₃GaZn₂O₈ from interface 1, amorphous In₃GaZn₂O₈ under amorphous Al₂O₃; in charge −2, 0.9 Å into the amorphous In₃GaZn₂O₈ from interface 1, amorphous In₃GaZn₂O₈ under amorphous Al₂O₃ (started beside O253)", "note": "In HSE06's charge +1 and 0 the added atom has pushed one of the stack's own over 2 Å away. The place given is the added atom's, and the trap may lie several Å from it. In a cell of twice the area, charge +2 relaxed to other bonds, which is part of its change there. In HSE06's charge −2 the atoms that have moved or rebonded reach nearly or right across the cell, so that form may need its own periodic images. ", "HSE06": 1.59, "HISS": 2.12, "TASK": 0.31, "r²SCAN": 0.56}, {"member": "in charge 0, 0.3 Å into the amorphous Al₂O₃ from interface 1, amorphous In₃GaZn₂O₈ under amorphous Al₂O₃; in charge −2, 0.8 Å into the amorphous Al₂O₃ from interface 1, amorphous In₃GaZn₂O₈ under amorphous Al₂O₃ (started beside O134)", "note": "In HSE06's charge −1 the added atom has displaced one of the stack's own, which leaves O134 as the interstitial. In HSE06's charge 0 the added atom has pushed one of the stack's own over 2 Å away. The place given is the added atom's, and the trap may lie several Å from it."}, {"member": "in charge 0, 1.3 Å into the amorphous Al₂O₃ from interface 1, amorphous In₃GaZn₂O₈ under amorphous Al₂O₃; in charge −2, 0.2 Å into the amorphous Al₂O₃ from interface 1, amorphous In₃GaZn₂O₈ under amorphous Al₂O₃ (started beside O113)", "note": "In HSE06 these atoms have left their sites in the clean stack, by up to 1.8 Å: in charge +2, Al169 and O254; in charge +1 and 0, Al169. The energies and levels of such a charge include that rearrangement. In charge +1 and 0 the atoms ended in different forms in HSE06 and r²SCAN, so part of their difference is one of structure. In HSE06's charge 0 the stack has rebonded well beyond the defect, and an atom over 5 Å away has moved by over 1 Å. Its energy and levels include that rearrangement. In HSE06's charge −1 and −2 the added atom has displaced one of the stack's own, which leaves O113 as the interstitial. In HSE06's charge +2 and 0 the atoms that have moved or rebonded reach nearly or right across the cell, so that form may need its own periodic images. ", "HSE06": 1.75, "TASK": 0.46, "r²SCAN": 0.75}, {"member": "in charge 0, 2.3 Å into the amorphous Al₂O₃ from interface 1, amorphous In₃GaZn₂O₈ under amorphous Al₂O₃; in charge −2, 0.2 Å into the amorphous In₃GaZn₂O₈ from interface 1, amorphous In₃GaZn₂O₈ under amorphous Al₂O₃ (started beside O83)", "note": "In charge 0 and −1 the atoms ended in different forms in HSE06 and r²SCAN, so part of their difference is one of structure. In HSE06's charge 0 the added atom has displaced one of the stack's own, which leaves O133 as the interstitial. The place given is that one's, but the near atoms are centred on the added atom. In a cell of twice the area, charge +2 relaxed to other bonds, which is part of its change there.", "HSE06": 1.89, "r²SCAN": 0.91}, {"member": "in charge 0, 3.6 Å into the amorphous Al₂O₃ from interface 1, amorphous In₃GaZn₂O₈ under amorphous Al₂O₃; in charge −2, 3.3 Å into the amorphous Al₂O₃ from interface 1, amorphous In₃GaZn₂O₈ under amorphous Al₂O₃ (started beside O115)", "note": "In charge 0 the atoms ended in different forms in HSE06 and r²SCAN, so part of their difference is one of structure. A cell of twice the area moves HSE06's energy of charge −1 by -0.16 eV, so the values aren't converged to better than that.", "HSE06": 1.79, "HISS": 2.28, "TASK": 0.74, "r²SCAN": 0.83}, {"member": "in charge 0, 5.6 Å into the amorphous Al₂O₃ from interface 1, amorphous In₃GaZn₂O₈ under amorphous Al₂O₃; in charge −2, 4.8 Å into the amorphous Al₂O₃ from interface 1, amorphous In₃GaZn₂O₈ under amorphous Al₂O₃ (started beside O79)", "note": "In HSE06's charge −1 the added atom has displaced one of the stack's own, which leaves O220 as the interstitial. ", "r²SCAN": 1.04}]}, {"quantity": "the formation energy of charge −1, in eV, with atoms exchanged with their elements and the Fermi level at the valence edge of amorphous In₃GaZn₂O₈", "methods_and_checks": ["Plane-wave PAW DFT, with waves that fade out about a cutoff of 510 eV and end at 561, the one k-point (¼, ¼, ¼) and 0.01 eV of Gaussian smearing. The meta-GGA r²SCAN and the screened hybrid HSE06 each relaxed all the atoms, at a fixed lattice. Each cell is a periodic stack of 200 to 350 atoms or so, and a charge's images are corrected for in a model of layered dielectrics. Each charge has the lowest form that a search found near that site with the charge kept at the defect. Where a level lies outside the stack's gap, one of its charges is only metastable, and may lie several eV over a form that gives its carrier to the bands. A layer's band edges are calculated apart, in the same functional on a k-mesh, and lined up by the potential at its inner atoms. They are the bulk material's, and lack a thin layer's confinement, though a monolayer's are those of the lone sheet. A crystal's have r²SCAN's shift from spin–orbit coupling, which nothing else has, and a glass's lie in the tails of its bands. Against 10 measured levels of dangling bonds at Si and SiC under SiO₂, HSE06 was 0.58 eV off on average (28% of the gap). That failed our check, as it did no better between like cases than predicting no change. On Si its +1/0 levels were on average 0.31 eV too low (28%), and its 0/−1 levels 0.13 eV too high (12%). Against 46 measured levels of main-group defects in bulk crystals, placed in the middle of such stacks' channels, HSE06 gave a value for 43, and was 0.13 eV off on average (7% of the gap). That missed our marks, but beat predicting no change between like cases. Against 24 measured levels of transition metals placed likewise, HSE06 was 0.18 eV off on average (13% of the gap). That passed our check. Against 9 measured levels in insulators, which are less surely assigned, HSE06 gave a value for 7, and was 0.54 eV off on average (8% of the insulator's calculated gap), mostly too low. That missed our marks, but beat predicting no change between like cases. Against 36 measured valence offsets at insulators, HSE06 was 0.73 eV off on average (36% of their size), mostly too low. That missed our marks, but beat predicting no change between like cases. HSE06's isotropic hyperfine couplings were a median of 22% from 9 measured ones. That missed our marks, but beat predicting no change between like cases."], "members": [{"member": "6.4 Å into the amorphous In₃GaZn₂O₈ from interface 1, amorphous In₃GaZn₂O₈ under amorphous Al₂O₃ (started beside O248)", "note": "In a cell of twice the area, charge +2 relaxed to other bonds, which is part of its change there.", "HSE06": 2.64}, {"member": "3.0 Å into the amorphous In₃GaZn₂O₈ from interface 1, amorphous In₃GaZn₂O₈ under amorphous Al₂O₃ (started beside O84)", "note": "In charge 0 the atoms ended in different forms in HSE06 and r²SCAN, so part of their difference is one of structure. In HSE06's charge 0 the added atom has displaced one of the stack's own, which leaves O112 as the interstitial. The place given is that one's, but the near atoms are centred on the added atom. In a cell of twice the area, charge 0 relaxed to other bonds, which is part of its change there.", "HSE06": 3.33}, {"member": "1.7 Å into the amorphous In₃GaZn₂O₈ from interface 1, amorphous In₃GaZn₂O₈ under amorphous Al₂O₃ (started beside O134)", "note": "In HSE06's charge −1 the added atom has displaced one of the stack's own, which leaves O134 as the interstitial. In HSE06's charge 0 the added atom has pushed one of the stack's own over 2 Å away. The place given is the added atom's, and the trap may lie several Å from it.", "HSE06": 3.48, "HISS": 4.05}, {"member": "0.4 Å into the amorphous In₃GaZn₂O₈ from interface 1, amorphous In₃GaZn₂O₈ under amorphous Al₂O₃ (started beside O83)", "note": "In charge 0 and −1 the atoms ended in different forms in HSE06 and r²SCAN, so part of their difference is one of structure. In HSE06's charge 0 the added atom has displaced one of the stack's own, which leaves O133 as the interstitial. The place given is that one's, but the near atoms are centred on the added atom. In a cell of twice the area, charge +2 relaxed to other bonds, which is part of its change there.", "HSE06": 3.52, "HISS": 3.77}, {"member": "0.0 Å into the amorphous Al₂O₃ from interface 1, amorphous In₃GaZn₂O₈ under amorphous Al₂O₃ (started beside O253)", "note": "In HSE06's charge +1 and 0 the added atom has pushed one of the stack's own over 2 Å away. The place given is the added atom's, and the trap may lie several Å from it. In a cell of twice the area, charge +2 relaxed to other bonds, which is part of its change there. In HSE06's charge −2 the atoms that have moved or rebonded reach nearly or right across the cell, so that form may need its own periodic images. ", "HSE06": 3.53, "HISS": 4.05, "r²SCAN": 2.15}, {"member": "0.2 Å into the amorphous Al₂O₃ from interface 1, amorphous In₃GaZn₂O₈ under amorphous Al₂O₃ (started beside O113)", "note": "In HSE06 these atoms have left their sites in the clean stack, by up to 1.8 Å: in charge +2, Al169 and O254; in charge +1 and 0, Al169. The energies and levels of such a charge include that rearrangement. In charge +1 and 0 the atoms ended in different forms in HSE06 and r²SCAN, so part of their difference is one of structure. In HSE06's charge 0 the stack has rebonded well beyond the defect, and an atom over 5 Å away has moved by over 1 Å. Its energy and levels include that rearrangement. In HSE06's charge −1 and −2 the added atom has displaced one of the stack's own, which leaves O113 as the interstitial. In HSE06's charge +2 and 0 the atoms that have moved or rebonded reach nearly or right across the cell, so that form may need its own periodic images. ", "HSE06": 3.7, "HISS": 4.49, "r²SCAN": 2.3}, {"member": "3.0 Å into the amorphous Al₂O₃ from interface 1, amorphous In₃GaZn₂O₈ under amorphous Al₂O₃ (started beside O115)", "note": "In charge 0 the atoms ended in different forms in HSE06 and r²SCAN, so part of their difference is one of structure. A cell of twice the area moves HSE06's energy of charge −1 by -0.16 eV, so the values aren't converged to better than that.", "HSE06": 3.26, "HISS": 3.73, "r²SCAN": 1.96}, {"member": "3.0 Å into the amorphous Al₂O₃ from interface 1, amorphous In₃GaZn₂O₈ under amorphous Al₂O₃ (started beside O79)", "note": "In HSE06's charge −1 the added atom has displaced one of the stack's own, which leaves O220 as the interstitial. ", "HSE06": 3.24, "HISS": 3.71, "r²SCAN": 1.94}]}, {"quantity": "the level −1/−2, in eV over the valence edge of amorphous In₃GaZn₂O₈", "methods_and_checks": ["Plane-wave PAW DFT, with waves that fade out about a cutoff of 510 eV and end at 561, the one k-point (¼, ¼, ¼) and 0.01 eV of Gaussian smearing. The meta-GGA r²SCAN and the screened hybrid HSE06 each relaxed all the atoms, at a fixed lattice. Each cell is a periodic stack of 200 to 350 atoms or so, and a charge's images are corrected for in a model of layered dielectrics. Each charge has the lowest form that a search found near that site with the charge kept at the defect. Where a level lies outside the stack's gap, one of its charges is only metastable, and may lie several eV over a form that gives its carrier to the bands. A layer's band edges are calculated apart, in the same functional on a k-mesh, and lined up by the potential at its inner atoms. They are the bulk material's, and lack a thin layer's confinement, though a monolayer's are those of the lone sheet. A crystal's have r²SCAN's shift from spin–orbit coupling, which nothing else has, and a glass's lie in the tails of its bands. Against 10 measured levels of dangling bonds at Si and SiC under SiO₂, HSE06 was 0.58 eV off on average (28% of the gap). That failed our check, as it did no better between like cases than predicting no change. On Si its +1/0 levels were on average 0.31 eV too low (28%), and its 0/−1 levels 0.13 eV too high (12%). Against 46 measured levels of main-group defects in bulk crystals, placed in the middle of such stacks' channels, HSE06 gave a value for 43, and was 0.13 eV off on average (7% of the gap). That missed our marks, but beat predicting no change between like cases. Against 24 measured levels of transition metals placed likewise, HSE06 was 0.18 eV off on average (13% of the gap). That passed our check. Against 9 measured levels in insulators, which are less surely assigned, HSE06 gave a value for 7, and was 0.54 eV off on average (8% of the insulator's calculated gap), mostly too low. That missed our marks, but beat predicting no change between like cases. Against 36 measured valence offsets at insulators, HSE06 was 0.73 eV off on average (36% of their size), mostly too low. That missed our marks, but beat predicting no change between like cases. HSE06's isotropic hyperfine couplings were a median of 22% from 9 measured ones. That missed our marks, but beat predicting no change between like cases."], "members": [{"member": "in charge −1, 6.4 Å into the amorphous In₃GaZn₂O₈ from interface 1, amorphous In₃GaZn₂O₈ under amorphous Al₂O₃; in charge −2, 6.4 Å into the amorphous In₃GaZn₂O₈ from interface 1, amorphous In₃GaZn₂O₈ under amorphous Al₂O₃ (started beside O248)", "note": "In HSE06 these two charges are never the lowest together. In a cell of twice the area, charge +2 relaxed to other bonds, which is part of its change there.", "HSE06": 1.43, "HISS": 1.98, "TASK": 0.55, "r²SCAN": 0.68}, {"member": "in charge −1, 3.0 Å into the amorphous In₃GaZn₂O₈ from interface 1, amorphous In₃GaZn₂O₈ under amorphous Al₂O₃; in charge −2, 2.8 Å into the amorphous In₃GaZn₂O₈ from interface 1, amorphous In₃GaZn₂O₈ under amorphous Al₂O₃ (started beside O84)", "note": "In HSE06 these two charges are never the lowest together. In charge 0 the atoms ended in different forms in HSE06 and r²SCAN, so part of their difference is one of structure. In HSE06's charge 0 the added atom has displaced one of the stack's own, which leaves O112 as the interstitial. The place given is that one's, but the near atoms are centred on the added atom. In a cell of twice the area, charge 0 relaxed to other bonds, which is part of its change there.", "TASK": 0.23}, {"member": "in charge −1, 1.7 Å into the amorphous In₃GaZn₂O₈ from interface 1, amorphous In₃GaZn₂O₈ under amorphous Al₂O₃; in charge −2, 0.8 Å into the amorphous Al₂O₃ from interface 1, amorphous In₃GaZn₂O₈ under amorphous Al₂O₃ (started beside O134)", "note": "In HSE06 these two charges are never the lowest together. In HSE06's charge −1 the added atom has displaced one of the stack's own, which leaves O134 as the interstitial. In HSE06's charge 0 the added atom has pushed one of the stack's own over 2 Å away. The place given is the added atom's, and the trap may lie several Å from it.", "TASK": 0.4}, {"member": "in charge −1, 0.0 Å into the amorphous Al₂O₃ from interface 1, amorphous In₃GaZn₂O₈ under amorphous Al₂O₃; in charge −2, 0.9 Å into the amorphous In₃GaZn₂O₈ from interface 1, amorphous In₃GaZn₂O₈ under amorphous Al₂O₃ (started beside O253)", "note": "In HSE06 these two charges are never the lowest together. In HSE06's charge +1 and 0 the added atom has pushed one of the stack's own over 2 Å away. The place given is the added atom's, and the trap may lie several Å from it. In a cell of twice the area, charge +2 relaxed to other bonds, which is part of its change there. In HSE06's charge −2 the atoms that have moved or rebonded reach nearly or right across the cell, so that form may need its own periodic images. ", "HSE06": 0.9, "TASK": 0.06, "r²SCAN": 0.18}, {"member": "in charge −1, 0.4 Å into the amorphous In₃GaZn₂O₈ from interface 1, amorphous In₃GaZn₂O₈ under amorphous Al₂O₃; in charge −2, 0.2 Å into the amorphous In₃GaZn₂O₈ from interface 1, amorphous In₃GaZn₂O₈ under amorphous Al₂O₃ (started beside O83)", "note": "In HSE06 these two charges are never the lowest together. In charge 0 and −1 the atoms ended in different forms in HSE06 and r²SCAN, so part of their difference is one of structure. In HSE06's charge 0 the added atom has displaced one of the stack's own, which leaves O133 as the interstitial. The place given is that one's, but the near atoms are centred on the added atom. In a cell of twice the area, charge +2 relaxed to other bonds, which is part of its change there.", "HSE06": 1.75, "r²SCAN": 1.01}, {"member": "in charge −1, 0.2 Å into the amorphous Al₂O₃ from interface 1, amorphous In₃GaZn₂O₈ under amorphous Al₂O₃; in charge −2, 0.2 Å into the amorphous Al₂O₃ from interface 1, amorphous In₃GaZn₂O₈ under amorphous Al₂O₃ (started beside O113)", "note": "In HSE06 these two charges are never the lowest together. In HSE06 these atoms have left their sites in the clean stack, by up to 1.8 Å: in charge +2, Al169 and O254; in charge +1 and 0, Al169. The energies and levels of such a charge include that rearrangement. In charge +1 and 0 the atoms ended in different forms in HSE06 and r²SCAN, so part of their difference is one of structure. In HSE06's charge 0 the stack has rebonded well beyond the defect, and an atom over 5 Å away has moved by over 1 Å. Its energy and levels include that rearrangement. In HSE06's charge −1 and −2 the added atom has displaced one of the stack's own, which leaves O113 as the interstitial. In HSE06's charge +2 and 0 the atoms that have moved or rebonded reach nearly or right across the cell, so that form may need its own periodic images. ", "HSE06": 1.36, "HISS": 1.76, "TASK": 0.41, "r²SCAN": 0.58}, {"member": "in charge −1, 3.0 Å into the amorphous Al₂O₃ from interface 1, amorphous In₃GaZn₂O₈ under amorphous Al₂O₃; in charge −2, 3.3 Å into the amorphous Al₂O₃ from interface 1, amorphous In₃GaZn₂O₈ under amorphous Al₂O₃ (started beside O115)", "note": "In HSE06 these two charges are never the lowest together. In charge 0 the atoms ended in different forms in HSE06 and r²SCAN, so part of their difference is one of structure. A cell of twice the area moves HSE06's energy of charge −1 by -0.16 eV, so the values aren't converged to better than that.", "HSE06": 1.67, "HISS": 2.18, "TASK": 0.83, "r²SCAN": 0.91}, {"member": "in charge −1, 3.0 Å into the amorphous Al₂O₃ from interface 1, amorphous In₃GaZn₂O₈ under amorphous Al₂O₃; in charge −2, 4.8 Å into the amorphous Al₂O₃ from interface 1, amorphous In₃GaZn₂O₈ under amorphous Al₂O₃ (started beside O79)", "note": "In HSE06 these two charges are never the lowest together. In HSE06's charge −1 the added atom has displaced one of the stack's own, which leaves O220 as the interstitial. ", "TASK": 0.9}]}, {"quantity": "the formation energy of charge −2, in eV, with atoms exchanged with their elements and the Fermi level at the valence edge of amorphous In₃GaZn₂O₈", "methods_and_checks": ["Plane-wave PAW DFT, with waves that fade out about a cutoff of 510 eV and end at 561, the one k-point (¼, ¼, ¼) and 0.01 eV of Gaussian smearing. The meta-GGA r²SCAN and the screened hybrid HSE06 each relaxed all the atoms, at a fixed lattice. Each cell is a periodic stack of 200 to 350 atoms or so, and a charge's images are corrected for in a model of layered dielectrics. Each charge has the lowest form that a search found near that site with the charge kept at the defect. Where a level lies outside the stack's gap, one of its charges is only metastable, and may lie several eV over a form that gives its carrier to the bands. A layer's band edges are calculated apart, in the same functional on a k-mesh, and lined up by the potential at its inner atoms. They are the bulk material's, and lack a thin layer's confinement, though a monolayer's are those of the lone sheet. A crystal's have r²SCAN's shift from spin–orbit coupling, which nothing else has, and a glass's lie in the tails of its bands. Against 10 measured levels of dangling bonds at Si and SiC under SiO₂, HSE06 was 0.58 eV off on average (28% of the gap). That failed our check, as it did no better between like cases than predicting no change. On Si its +1/0 levels were on average 0.31 eV too low (28%), and its 0/−1 levels 0.13 eV too high (12%). Against 46 measured levels of main-group defects in bulk crystals, placed in the middle of such stacks' channels, HSE06 gave a value for 43, and was 0.13 eV off on average (7% of the gap). That missed our marks, but beat predicting no change between like cases. Against 24 measured levels of transition metals placed likewise, HSE06 was 0.18 eV off on average (13% of the gap). That passed our check. Against 9 measured levels in insulators, which are less surely assigned, HSE06 gave a value for 7, and was 0.54 eV off on average (8% of the insulator's calculated gap), mostly too low. That missed our marks, but beat predicting no change between like cases. Against 36 measured valence offsets at insulators, HSE06 was 0.73 eV off on average (36% of their size), mostly too low. That missed our marks, but beat predicting no change between like cases. HSE06's isotropic hyperfine couplings were a median of 22% from 9 measured ones. That missed our marks, but beat predicting no change between like cases."], "members": [{"member": "6.4 Å into the amorphous In₃GaZn₂O₈ from interface 1, amorphous In₃GaZn₂O₈ under amorphous Al₂O₃ (started beside O248)", "note": "In a cell of twice the area, charge +2 relaxed to other bonds, which is part of its change there.", "HSE06": 4.07, "HISS": 5.02}, {"member": "2.8 Å into the amorphous In₃GaZn₂O₈ from interface 1, amorphous In₃GaZn₂O₈ under amorphous Al₂O₃ (started beside O84)", "note": "In charge 0 the atoms ended in different forms in HSE06 and r²SCAN, so part of their difference is one of structure. In HSE06's charge 0 the added atom has displaced one of the stack's own, which leaves O112 as the interstitial. The place given is that one's, but the near atoms are centred on the added atom. In a cell of twice the area, charge 0 relaxed to other bonds, which is part of its change there."}, {"member": "0.9 Å into the amorphous In₃GaZn₂O₈ from interface 1, amorphous In₃GaZn₂O₈ under amorphous Al₂O₃ (started beside O253)", "note": "In HSE06's charge +1 and 0 the added atom has pushed one of the stack's own over 2 Å away. The place given is the added atom's, and the trap may lie several Å from it. In a cell of twice the area, charge +2 relaxed to other bonds, which is part of its change there. In HSE06's charge −2 the atoms that have moved or rebonded reach nearly or right across the cell, so that form may need its own periodic images. ", "HSE06": 4.43, "HISS": 5.33}, {"member": "0.2 Å into the amorphous In₃GaZn₂O₈ from interface 1, amorphous In₃GaZn₂O₈ under amorphous Al₂O₃ (started beside O83)", "note": "In charge 0 and −1 the atoms ended in different forms in HSE06 and r²SCAN, so part of their difference is one of structure. In HSE06's charge 0 the added atom has displaced one of the stack's own, which leaves O133 as the interstitial. The place given is that one's, but the near atoms are centred on the added atom. In a cell of twice the area, charge +2 relaxed to other bonds, which is part of its change there.", "HSE06": 5.28, "HISS": 6.15}, {"member": "0.2 Å into the amorphous Al₂O₃ from interface 1, amorphous In₃GaZn₂O₈ under amorphous Al₂O₃ (started beside O113)", "note": "In HSE06 these atoms have left their sites in the clean stack, by up to 1.8 Å: in charge +2, Al169 and O254; in charge +1 and 0, Al169. The energies and levels of such a charge include that rearrangement. In charge +1 and 0 the atoms ended in different forms in HSE06 and r²SCAN, so part of their difference is one of structure. In HSE06's charge 0 the stack has rebonded well beyond the defect, and an atom over 5 Å away has moved by over 1 Å. Its energy and levels include that rearrangement. In HSE06's charge −1 and −2 the added atom has displaced one of the stack's own, which leaves O113 as the interstitial. In HSE06's charge +2 and 0 the atoms that have moved or rebonded reach nearly or right across the cell, so that form may need its own periodic images. ", "HSE06": 5.06, "HISS": 6.25, "r²SCAN": 2.88}, {"member": "0.8 Å into the amorphous Al₂O₃ from interface 1, amorphous In₃GaZn₂O₈ under amorphous Al₂O₃ (started beside O134)", "note": "In HSE06's charge −1 the added atom has displaced one of the stack's own, which leaves O134 as the interstitial. In HSE06's charge 0 the added atom has pushed one of the stack's own over 2 Å away. The place given is the added atom's, and the trap may lie several Å from it."}, {"member": "3.3 Å into the amorphous Al₂O₃ from interface 1, amorphous In₃GaZn₂O₈ under amorphous Al₂O₃ (started beside O115)", "note": "In charge 0 the atoms ended in different forms in HSE06 and r²SCAN, so part of their difference is one of structure. A cell of twice the area moves HSE06's energy of charge −1 by -0.16 eV, so the values aren't converged to better than that.", "HSE06": 4.93, "HISS": 5.9, "r²SCAN": 2.87}, {"member": "4.8 Å into the amorphous Al₂O₃ from interface 1, amorphous In₃GaZn₂O₈ under amorphous Al₂O₃ (started beside O79)", "note": "In HSE06's charge −1 the added atom has displaced one of the stack's own, which leaves O220 as the interstitial. "}]}]}